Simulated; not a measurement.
{"material": "amorphous Nb₅₃Ba₂₇Si₂₀ oxide", "family": "optical oxide films and glasses", "design": {"base": "Nb", "second": "Si", "second_percent": 20, "third": "Ba", "third_percent": 27, "fourth": null, "fourth_percent": 0}, "nominal_atomic_percent": {"Ba": 9.02, "Nb": 17.7, "O": 66.61, "Si": 6.68}, "method": "The learned potential PET-MAD-S 1.6 cooled 6 melts of about 102 atoms (starting temperature 3700 to 4200 K) at 81 to 92 K/ps, with its pressure corrected to DFT's, to 45% of their starting temperature, and then to 300 K in a few ps. r²SCAN+rVV10 then relaxed each glass's atoms and volume at 0 K. Springs kept the hot anions from pairing. So fast a quench leaves more disorder than a real glass has, and the composition may really crystallise or unmix. VASP then calculated the cells in r²SCAN+rVV10 at one k-point, without spin. A cell counts as relaxed if no force is over 0.15 eV/Å. A learned potential proposes how the ions follow a strain or a field, and directions in which it slides are pinned. That can leave one cell's modulus a fifth too high. The moduli are Voigt's averages, an upper bound. Neighbours are counted within 1.32 times the cation's usual distance to its three nearest anions, and their means are over the cations. The mean bond length averages each kind of bond's median. The formation energy is from the elements' crystals and molecules, whose runs had their own cutoff and k-meshes, with no correction. The electrons' responses are plain r²SCAN's. The spectrum is of independent electrons on a finer mesh, with the empty bands raised by HSE06's shift. Tauc's line is fitted where α is 30,000 to 200,000 per cm, and no gap is given where it ends well below the cells' lowest transitions. The index is at 633 nm, from ε∞ in a finite field, with that spectrum's dispersion.", "check_against_measurements": {"summary": "Against measurements on dense films and bulk glasses of oxides and oxynitrides, this method's mean error, and its root-mean-square error in a change, were: density 1% low and 5% (45 cases); Young's modulus 18% low and 21% (29 cases); index 1% high and 3% (34 cases); dielectric constant κ 3% low and 37% (76 cases); Tauc gap 13% low and 23% (31 cases, and 1 with no value). Over amorphous materials of all sorts, they were 1% high and 2% for 50 bond lengths, and 1% high and 13% for 53 coordination numbers. No formation energy or thermal conductivity was compared.", "properties": {"density": {"bar": "met", "least_change_taken_as_resolved": "12%"}, "Young's modulus": {"bar": "missed, with an error in a change of 21% (23% among films), against a bar of 11% and 64% for predicting no change", "least_change_taken_as_resolved": "26%"}, "refractive index": {"bar": "missed, with an error in a change of 4.1% among films, against a bar of 3.5% and 19% for predicting no change", "least_change_taken_as_resolved": "7%"}, "dielectric constant κ": {"bar": "missed, with an error in a change of 37% (45% among films), against a bar of 15% and 90% for predicting no change", "least_change_taken_as_resolved": "57%"}, "Tauc gap": {"bar": "missed, with an error in a change of 23%, against a bar of 9% and 39% for predicting no change", "least_change_taken_as_resolved": "26%"}, "mean bond length": {"bar": "missed, with an error in a change of 2.7% among films, against a bar of 2% and 22% for predicting no change", "least_change_taken_as_resolved": "4%"}, "mean coordination number": {"bar": "missed, with an error in a change of 13% (15% among films), against a bar of 10% and 69% for predicting no change", "least_change_taken_as_resolved": "17%"}}}, "density_g_per_cm3": {"mean": 4.417, "standard_error": 0.051, "cells": 6}, "youngs_modulus_gpa": {"mean": 57.759, "standard_error": 3.056, "cells": 6}, "refractive_index": {"mean": 1.902, "standard_error": 0.015, "cells": 4}, "static_dielectric_constant": {"mean": 14.756, "standard_error": 0.526, "cells": 4}, "tauc_gap_ev": {"mean": 4.523, "standard_error": 0.03, "cells": 4}, "mean_coordination": {"mean": 5.912, "standard_error": 0.082, "cells": 6}, "mean_bond_length_angstrom": {"mean": 2.237, "standard_error": 0.014, "cells": 6}, "formation_energy_ev_per_atom": {"mean": -3.044, "standard_error": 0.005, "cells": 6}, "reuss_lower_bound_on_youngs_modulus_gpa": 49.981, "neighbours": {"Ba": {"O": {"number": 8.2, "median_distance_angstrom": 2.811}}, "Nb": {"O": {"number": 5.472, "median_distance_angstrom": 1.968}}, "O": {"Ba": {"number": 1.108, "median_distance_angstrom": 2.811}, "Nb": {"number": 1.452, "median_distance_angstrom": 1.968}, "Si": {"number": 0.403, "median_distance_angstrom": 1.627}}, "Si": {"O": {"number": 4.0, "median_distance_angstrom": 1.627}}}, "spectrum": {"note": "Near and below the gap it includes the defect states that so fast a quench leaves.", "photon_energy_ev": [3.5, 4.0, 4.5, 5.0, 5.5, 6.0, 6.5, 7.0, 7.5], "epsilon_2": [0.0, 0.0, 0.035, 0.411, 1.531, 2.754, 3.428, 3.668, 3.503]}, "notes_on_the_results": {"remarks": ["HSE06's highest filled and lowest empty levels at Γ, which may be a defect's, lie 4.44, 4.27, 4.46, 4.51 eV apart in the cells. It puts the six levels on each side of the gap 1.11 eV further apart, on average, than r²SCAN does.", "Tauc's line is fitted to the cells' mean r²SCAN spectrum of independent electrons, raised by that much, where α is 30,000 to 200,000 cm⁻¹. α first reaches 10,000 cm⁻¹ at 4.70 eV and 100,000 cm⁻¹ at 5.30 eV.", "The cells' own indices are 1.881, 1.915, 1.937, 1.875, and those cells' mean density is 4.357 g/cm³."]}, "run_times": ["melt and quench on the learned potential PET-MAD-S 1.6 (with VASP's single points, to correct its pressure), 6 runs (99 to 104 atoms): 8,626 to 9,340 s each on 4 vCPUs (AMD EPYC).", "r²SCAN+rVV10 relaxation in VASP, 6 runs (99 to 104 atoms): 611 to 2,366 s each on 16 vCPUs (AMD EPYC, Intel Xeon).", "r²SCAN response to a field in VASP, 4 runs (99 to 102 atoms): 2,970 to 4,806 s each on 16 vCPUs (AMD EPYC, Intel Xeon).", "r²SCAN+rVV10 force constants in VASP, 4 runs (99 to 102 atoms): 629 to 920 s each on 16 vCPUs (AMD EPYC, Intel Xeon).", "r²SCAN+rVV10 elastic constants in VASP, 6 runs (99 to 104 atoms): 1,049 to 2,168 s each on 16 vCPUs (AMD EPYC, Intel Xeon).", "HSE06 levels in VASP, 4 runs (99 to 102 atoms): 397 to 1,471 s each on 16 vCPUs (AMD EPYC, Intel Xeon).", "r²SCAN optical spectrum in VASP, 4 runs (99 to 102 atoms): 1,097 to 1,396 s each on 16 vCPUs (AMD EPYC)."]}